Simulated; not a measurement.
{"formula": "VCrGeC", "space_group": "P-3m1", "property": "Bader charges", "method": {"name": "r²SCAN, with Bader's analysis of the density", "program": "our DFT code", "known_error": "In our tests on over 100 crystals, our DFT code's and VASP's mean charges of an element differed by 0.01 e in the median, and by about 0.3 e at most, in perchlorates, where our DFT code's match a calculation with all the electrons."}, "notes": ["Sites are numbered by element in the order of the structure's list, and are given only where an element's atoms differ by 0.05 e or more.", "A Bader charge is not an oxidation state: in a salt it's usually smaller, and in an alloy it also counts how the atoms share the space.", "Our own script averages the atoms' charges, and gives any maximum of the density on a bond between two like atoms of a non-metal or metalloid to those atoms.", "Electrons between the atoms, as in an electride, count as an atom's unless the density has a maximum there.", "The remaining notes are on the crystal's structure and ground state.", "r²SCAN puts the magnetic metals Cr, Fe and Co too low in energy beside many of their compounds, so one that has been made can seem unstable, most of all where that element is among its competing phases.", "r²SCAN can give a metal moments that are too large, or that the real one lacks, and can choose the wrong order."], "structure": {"cell": {"a": 2.999, "c": 12.213}, "sites": [["V", "2d", "1/3", "2/3", 0.0876], ["Cr", "2d", "1/3", "2/3", 0.4155], ["Ge", "2d", "1/3", "2/3", 0.7507], ["C", "1a", 0, 0, 0], ["C", "1b", 0, 0, 0.5]], "relaxed_in": "r²SCAN", "starting_structure": "a calculated one from the Materials Project"}, "values": {"mean_charges_e": {"V": 1.28, "Cr": 1.11, "Ge": -0.7, "C": -1.69}, "charges_of_unlike_sites_e": {"C1": -1.79, "C2": -1.59}, "mean_basin_volumes_Å3": {"V": 9.0, "Cr": 9.3, "Ge": 18.6, "C": 10.6}}, "ground_state": {"method": "r²SCAN", "program": "our DFT code", "energy_above_hull_meV_per_atom": 18, "magnetic_order": "antiferromagnetic"}, "run_times": {"this_property": ["Our DFT code, r²SCAN single point with Bader charges (16 atoms, 578 k-points, spin-polarised): 25 s on 16 vCPUs (AMD EPYC)."]}}